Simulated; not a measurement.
{"formula": "Ti4AgZn5", "space_group": "P4/mmm", "property": "Bader charges", "method": {"name": "r²SCAN, with Bader's analysis of the density", "program": "our DFT code", "known_error": "In our tests on over 100 crystals, our DFT code's and VASP's mean charges of an element differed by 0.01 e in the median, and by about 0.3 e at most, in perchlorates, where our DFT code's match a calculation with all the electrons."}, "notes": ["Sites are numbered by element in the order of the structure's list, and are given only where an element's atoms differ by 0.05 e or more.", "A Bader charge is not an oxidation state: in a salt it's usually smaller, and in an alloy it also counts how the atoms share the space.", "Our own script averages the atoms' charges, and gives any maximum of the density on a bond between two like atoms of a non-metal or metalloid to those atoms.", "Electrons between the atoms, as in an electride, count as an atom's unless the density has a maximum there.", "The remaining notes are on the crystal's structure and ground state.", "r²SCAN can give a metal moments that are too large, or that the real one lacks, and can choose the wrong order."], "caution": "The crystal's structure or ground state is in some doubt; see the notes after the results.", "structure": {"cell": {"a": 2.822, "c": 19.361}, "sites": [["Ti", "2g", 0, 0, 0.2003], ["Ti", "2g", 0, 0, 0.4004], ["Ag", "1a", 0, 0, 0], ["Zn", "1d", 0.5, 0.5, 0.5], ["Zn", "2h", 0.5, 0.5, 0.0997], ["Zn", "2h", 0.5, 0.5, 0.3001]], "relaxed_in": "r²SCAN", "starting_structure": "a calculated one from the Alexandria database"}, "values": {"mean_charges_e": {"Ti": 1.01, "Ag": -0.25, "Zn": -0.76}, "charges_of_unlike_sites_e": {"Zn1": -1.02, "Zn2": -0.37, "Zn3": -1.01}, "mean_basin_volumes_Å3": {"Ti": 12.2, "Ag": 17.3, "Zn": 17.6}}, "ground_state": {"method": "r²SCAN", "program": "our DFT code", "energy_above_hull_meV_per_atom": 25, "magnetic_order": "antiferromagnetic"}, "notes_on_the_results": {"notes": ["The remaining notes are on the crystal's structure and ground state.", "The crystal's relaxation moved far from the starting structure."]}, "run_times": {"this_property": ["Our DFT code, r²SCAN single point with Bader charges (20 atoms, 338 k-points, spin-polarised): 1.8 min on 16 vCPUs (AMD EPYC)."]}}